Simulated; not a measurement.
{"formula": "Ti6O", "space_group": "P-31m", "property": "Raman spectrum", "method": {"name": "harmonic modes at Γ, from force constants by perturbation theory in r²SCAN", "program": "The DFT code, with our own scripts for the modes and their symmetries", "known_error": "In our tests on 8 metals, half of 23 measured Raman lines were met within 2.1%, but three were 13 to 15% off."}, "notes": ["Only a few kinds of bond are examined in naming a mode's motion, so it may also stretch others.", "The lines' areas aren't calculated.", "The k-points can move a metal's low modes far: in our tests a denser mesh raised one by half in one metal, and made a large imaginary one real in another.", "The remaining notes are on the crystal's structure and ground state.", "A real form can lie above another if it is made at high pressure or temperature. DFT can also misrank two forms, as r²SCAN puts rutile above anatase, and hcp Co above bcc."], "caution": "Some of these results are doubtful; see the notes after them.", "structure": {"cell": {"a": 5.104, "c": 4.724}, "sites": [["Ti", "6k", 0.3305, 0, 0.2604], ["O", "1a", 0, 0, 0]], "relaxed_in": "r²SCAN", "starting_structure": "a calculated one from the Materials Project"}, "values": {"lines_allowed_by_symmetry": 5, "strongest_line_cm-1": null, "strongest_line_percent_of_area": null, "strongest_line_efficiency_1e-9_per_cm_per_sr": null, "total_efficiency_1e-9_per_cm_per_sr": null, "lines": [{"frequency_cm-1": 156, "symmetry": "Eg", "kinetic_energy_and_motion": "Ti 100%; turns Ti₆O groups"}, {"frequency_cm-1": 203, "symmetry": "Eg", "kinetic_energy_and_motion": "Ti 100%; bends Ti₆O groups"}, {"frequency_cm-1": 261, "symmetry": "A1g", "kinetic_energy_and_motion": "Ti 100%; bends Ti₆O groups"}, {"frequency_cm-1": 270, "symmetry": "Eg", "kinetic_energy_and_motion": "Ti 100%; stretches Ti–O antisymmetrically"}, {"frequency_cm-1": 358, "symmetry": "A1g", "kinetic_energy_and_motion": "Ti 100%; stretches Ti–O symmetrically"}], "optical_modes_by_where_symmetry_allows_them": {"Raman": "2A1g + 3Eg", "infrared": "2A2u + 3Eu", "neither Raman nor infrared": "A1u + A2g"}}, "ground_state": {"method": "r²SCAN", "program": "dft", "energy_above_hull_meV_per_atom": 12, "magnetic_order": "none"}, "notes_on_the_results": {"notes": ["In r²SCAN the crystal has no gap, so any laser would be in resonance.", "A separate calculation of its harmonic spectrum, by frozen waves, found no imaginary mode at its own wavevectors.", "The remaining notes are on the crystal's structure and ground state.", "The crystal lies 12 meV per atom above another structure of this formula, a measured one (COD 1529015) in space group P-31c."]}, "run_times": {"this_property": ["r²SCAN DFPT Γ-point phonons with their ground state (7 atoms, 1,100 k-points): 6.9 min on 16 vCPUs (AMD EPYC)."]}}